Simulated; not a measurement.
{"formula": "Cu6SnWS8", "space_group": "F-43m", "property": "point defect", "of": {"defect": "Sn on Cu's site"}, "method": {"name": "DD-RSH-CAM supercell at one k-point, with the atoms held where r²SCAN left them after a search in PBEsol, and corrected for its size", "program": "VASP 6.6.1, with our DFT code for the band gap and the permittivities, and pydefect 0.10.1 for the correction", "known_error": "This sort of defect wasn't checked systematically, but donors' levels deeper than 0.1 eV were 0.4 eV from measured ones on average, and anion vacancies' 0.2 eV."}, "notes": ["Charges from +3 to +1 were calculated, in a supercell of 64 atoms whose images lie 10.8 Å apart. There, at one mean-value k-point, away from Γ, VASP relaxed ten defect structures with PBEsol, and then, with r²SCAN, the best at each charge that the defect held. A relaxation stops, often at its first step in the second functional, once it is predicted to gain under 4 meV more in the first or 8 meV in the second, and that gain is counted. One that runs out of steps may have up to 50 meV left. The size correction (after Kumagai and Oba) uses a static permittivity of 8.4.", "Only the nearest neighbours are listed, so longer bonds may be left out.", "A shallow level's depth isn't the hybrid's own, since the model takes its mass and permittivity from the study in r²SCAN.", "The remaining notes are on the crystal's structure and ground state.", "r²SCAN puts Cu's and Ag's filled d levels too high, so such a compound's gap is typically 0.6 to 1.1 eV too narrow, and can close."], "caution": "Some of these results are doubtful; see the notes after them.", "values": {"host_band_gap_eV": 2.18, "stable_charges": [1, 0], "further_charges_may_be_stable": true, "transition_levels": [{"charges": "+1/0", "above_valence_band_eV": 2.13, "below_conduction_band_eV": 0.05, "kind": "shallow donor"}]}, "structure": {"cell": {"a": 10.808}, "sites": [["Cu", "24f", 0.2515, 0, 0], ["Sn", "4c", 0.25, 0.25, 0.25], ["W", "4a", 0, 0, 0], ["S", "16e", 0.3803, 0.3803, 0.3803], ["S", "16e", 0.8795, 0.8795, 0.8795]], "relaxed_in": "r²SCAN", "starting_structure": "a calculated one from the Materials Cloud three-dimensional crystals database, as copied in the data set Massive Atomic Diversity"}, "ground_state": {"method": "r²SCAN", "program": "our DFT code", "energy_above_hull_meV_per_atom": 0, "magnetic_order": "none"}, "notes_on_the_results": {"notes": ["VASP then ran DD-RSH-CAM on one of the defect's structures and on the perfect cell, with the atoms held. Those are the states that were stable in r²SCAN or might become so, and the hybrid hasn't tested any other charge. The valence-band top is the perfect cell's highest level, moved by r²SCAN's step from its k-point to the true top, and the gap of 2.2 eV is DD-RSH-CAM's by our DFT code. These values leave out spin–orbit coupling, which narrows the ground state's gap by 0.03 eV. DD-RSH-CAM's share of exact exchange falls from 100% at short range to 14% at long range, which is the inverse of the crystal's electronic permittivity, and is half way between at 0.4 Å. Where a band edge is made of d levels whose shell isn't full, DD-RSH-CAM's gap can be far too wide: by 1 to 3 eV in the monoxides from MnO to NiO (Liu et al., 2020, J. Phys.: Condens. Matter 32, 015502). In our tests it is 0.7 eV too wide in TiO₂, whose shell is empty, and in LiCoO₂, whose cobalt has no moment, it is 6.5 eV where HSE06 gives 4.2. In our tests DD-RSH-CAM gives Cu₂O its measured gap, but makes those of CuCl, CuBr and CuI 0.5 to 0.8 eV too wide.", "As the Fermi level rises through the gap, the defect's charge goes from +1 to 0. (+1/0) is shallow: no supercell had that charge, and a hydrogen-like model with a calculated band mass of 0.24 free-electron masses binds it by roughly 0.047 eV. No negative state was found to be stable in the gap.", "Counting from the valence-band top, the study from r²SCAN's energies, in HSE06's gap of 1.6 eV, has (+1/0) shallow, about 0.047 eV from the conduction-band bottom by a hydrogen-like model.", "At a charge of +1, it has 5 S at 2.61 to 3.17 Å and 2 Cu at 2.88 Å, where Cu had 4 S at 2.31 Å and 1 W at 2.72 Å (of which 1 W is now 3.90 Å away and 1 S is now 3.78 Å away), and lies 1.7 Å off the site.", "No run was made at a charge of 0, so a deeper state there isn't ruled out. No run was made at a negative charge, since the search stops where PBEsol shows no level of the defect's own for more electrons, so such a state isn't ruled out.", "The remaining notes are on the crystal's structure and ground state.", "Learned potentials relaxed some other structures of this formula and put them higher, and DFT didn't calculate them, so one may still be lower."]}, "run_times": {"this_property": ["Our DFT code, r²SCAN DFPT permittivity and Born charges with their ground state (16 atoms, 5×5×5 k-mesh, further k-points of its own for the field's response): 37 s on 16 vCPUs (AMD EPYC).", "Our DFT code, RPA@r²SCAN dielectric matrix at one q-point with its ground state (16 atoms, 1 k-point, 1,317 empty bands, 150 eV screening cutoff): 26 s on 16 vCPUs (AMD EPYC).", "Our DFT code, DD-RSH-CAM single point (16 atoms, 4×4×4 k-mesh): 72 s on 16 vCPUs (AMD EPYC).", "Our DFT code, r²SCAN single point (16 atoms, 3×3×3 k-mesh): 11 s on 4 vCPUs (AMD EPYC).", "Our DFT code, HSE06 single point (16 atoms, 4×4×4 k-mesh): 38 s on 16 vCPUs (AMD EPYC).", "Our DFT code, r²SCAN single point with band energies (16 atoms, 4×4×4 k-mesh, bands at 4 k-points): 13 s on 4 vCPUs (AMD EPYC).", "Our DFT code, r²SCAN DFPT Γ-point phonons, permittivity and Born charges with their ground state (16 atoms, 5×5×5 k-mesh, further k-points of its own for the field's response): 98 s on 16 vCPUs (AMD EPYC).", "pydefect, finite-size charge corrections, 14 runs: 2 to 3 s each on 4 vCPUs (AMD EPYC), summing to 34 s.", "Its runs, timed or not, include those on the perfect crystal, and the semilocal search for the defect's structures."]}}